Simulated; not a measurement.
{"formula": "GeBr2F10", "space_group": "P2_1/c", "property": "band gap", "method": {"name": "HSE06, without phonons or spin–orbit coupling, but for the values that name the coupling", "program": "dft", "known_error": "In our tests on ten ionic halides to which it gave 4 to 6 eV, HSE06 was 1.1 to 2.6 eV narrower than the measured band gap."}, "notes": ["Coordinates of k are in the reciprocal axes of the conventional cell."], "values": {"band_gap_eV": 4.93, "gap_type": "indirect", "valence_top_at": "Γ", "conduction_bottom_at": "zone-boundary point k = (0.5, 0, 0)", "least_direct_gap_eV": 5.03, "least_direct_gap_at": "zone-boundary point k = (0.5, 0, 0)", "band_gap_with_spin_orbit_eV": 4.92}, "structure": {"cell": {"a": 5.045, "b": 12.551, "c": 6.46, "beta": 115.41}, "sites": [["Ge", "2a", 0, 0, 0], ["Br", "4e", 0.317, 0.1374, 0.6628], ["F", "4e", 0.0104, 0.1823, 0.4226], ["F", "4e", -0.0093, 0.0403, 0.7229], ["F", "4e", 0.2873, 0.5979, 0.5358], ["F", "4e", 0.2692, 0.0951, 0.1425], ["F", "4e", 0.4469, 0.7141, 0.9101]], "relaxed_in": "r²SCAN+rVV10", "starting_structure": "a calculated one from the Materials Project"}, "ground_state": {"method": "r²SCAN+rVV10", "program": "dft", "energy_above_hull_meV_per_atom": 0, "band_gap_eV": 3.56, "magnetic_order": "none"}, "notes_on_the_results": {"notes": ["The gap with spin–orbit coupling is HSE06's, less the 0.01 eV that the coupling takes from the gap in r²SCAN on this structure."]}, "run_times": {"this_property": ["HSE06 single point with band energies (26 atoms, 12 k-points, bands at 7 k-points): 33 s on 16 vCPUs (AMD EPYC).", "r²SCAN single point (26 atoms, 24 k-points): 16 s on 4 vCPUs (AMD EPYC).", "r²SCAN single point (26 atoms, 96 k-points): 14 s on 16 vCPUs (AMD EPYC).", "r²SCAN single point with band energies, 3 runs (26 atoms, 24 k-points): from 8 s (bands at 21 k-points) to 14 s (bands at 78 k-points) on 16 vCPUs (AMD EPYC), summing to 30 s.", "r²SCAN+SOC single point with band energies (26 atoms, 24 k-points, with a search for the band edges over many further k-points): 29 s on 16 vCPUs (AMD EPYC).", "Together these used 29 vCPU-minutes.", "Of these, the runs added for a study of the band edges with spin–orbit coupling (methods run: r²SCAN, r²SCAN+SOC) used 21 vCPU-minutes.", "A calculation may also rest on runs that weren't added for it."]}}